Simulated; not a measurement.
{"step": "SiBr3N(CH3)2* → SiBr2N(CH3)2* + Br*", "face": "Mo₅Si₃(110)", "about": "Part of a network of reactions for the thermal atomic layer deposition of Mo5Si3 on itself. The slab was cut from the crystal at rev-vdW-DF2's lattice (a = 9.661, c = 4.905 Å), and is 6.8 Å thick, with its lowest 39% of atoms held and Si outermost. In rev-vdW-DF2 it had the lowest surface energy of 18 endings of 3 low-index faces that aren't polar, each in its smallest cell, at chemical potentials midway between those of the film's equilibria with its two neighbouring solids. In rev-vdW-DF2's tests of this slab with Cl, CO and an adatom, a finer k-mesh than the energies' moved an energy of adsorption by up to 0.01 eV (0.7%), a wider cell (where the site was the same) by 0.010 eV (0.5%), and more held layers by 0.11 eV (5.8%), where the percentages are of those energies' mean size.", "method": "Plane-wave PAW DFT in our DFT code. rev-vdW-DF2 made the structures and vibrations, from starts that learned potentials proposed, and r²SCAN+rVV10, optB88-vdW and RPBE are single points on those structures. optB88-vdW is close kin to rev-vdW-DF2, so their agreement shows little, and RPBE has no dispersion, so it binds large fragments too weakly. A star marks what is adsorbed. Each fragment is alone in its cell on a clean face, where a film that grows is crowded and rough. Energies are electronic, with no zero-point energy unless they say so. The slab is Mo30Si24, with its lowest 21 atoms held, in a cell of 1.01 nm² by 25 Å, with a dipole correction. Its k-mesh is 2×2 shifted for structures and 3×3 for energies, which are extrapolated from a Gaussian smearing of 0.2 eV. Each energy had a search for lower electronic states. rev-vdW-DF2's also tested for a magnet, and the other methods have spin only where it found one. Wavenumbers are with the slab held still, so by the reduced mass the stretch of a bond to one of its atoms is too low, by up to about half where that atom is much the lighter. Reactants and products are each at their lowest found, and apart, from runs that aren't among those timed here. For a metal complex that any cycle doses, a whole silane, H2, O2, O3 and N2O, that is only among the forms in which it lands from the gas. Free molecules and solids were relaxed in rev-vdW-DF2 too, in cells and meshes of their own, and each method has one cutoff for them and the slab. Atoms count as bonded within 1.22 times the sum of their covalent radii plus 0.1 Å, and hollows of different stacking aren't told apart.", "search": "The learned potential PET-MAD began 18 scans and 40 guesses with the bonds half made, and refined the lowest, which it also tried at 24 other places. Another learned potential climbed from 32 copies of the lowest tops. DFT tried 4 of the lowest paths, and a lower one may exist. Moves between sites and conformers are taken to be faster than the step. One calculator jumped between all these structures, which is the likely cause of any warning on its trajectory's energy.", "known_errors": ["Against 15 barriers of small molecules on Ru, Rh, Ir and NiAl, derived from measurements (three are those of functionals that match molecular beams, one of them RPBE), the mean absolute error was 0.41 eV (46% of the mean size) in rev-vdW-DF2, 0.50 (55%) in r²SCAN+rVV10, 0.35 (39%) in optB88-vdW and 0.16 (18%) in RPBE. On average rev-vdW-DF2 put the 7 from the gas 0.56 eV (77%) too low, the 5 splittings on the surface 0.29 eV (31%) too low and the 3 recombinations 0.28 eV (22%) too high. In rev-vdW-DF2, 29 differences between them of over 0.2 eV (0.87 on average) were 58% off, and 86% had the right sign. So rev-vdW-DF2 missed our pass mark (0.2 eV and 25%, with differences under 50% off and 85% right in sign). RPBE met it. Trends between faces are barely tested. No measured case had a halogen, a precursor or a large ligand, or was on Mo or a silicide.", "A random 162 steps were searched again on PET-MAD alone, about three times as hard and from another seed. In rev-vdW-DF2 its top was over 0.1 eV lower (about 14% of a typical barrier) in 24, and that much higher in 11. Only 10 of the lower ones were converged saddles that lead to the products, and those were at most 0.5 eV lower.", "As a test of the program alone, VASP made r²SCAN+rVV10 single points on the same structures for 1099 steps of smaller fragments without spin. Its barriers differed from our DFT code's by a mean 0.004 eV (0.6% of their mean size), and by at most 0.03."], "outcome": "The top is a saddle that was converged on DFT's forces, with a negative curvature along its mode. DFT relaxations from its two sides gave the structures before and after it. Those could stop at 0.05 eV/Å, so either may be a shelf and no true minimum.", "top_above_the_reactants_eV": {"rev-vdW-DF2": 0.29, "r²SCAN+rVV10": 0.41, "optB88-vdW": 0.37, "RPBE": 0.61, "range": "0.32 eV, 76% of their mean size (0.12 eV without RPBE)"}, "top_above_the_free_molecule_eV": {"rev-vdW-DF2": -0.38, "r²SCAN+rVV10": -0.3, "optB88-vdW": -0.45, "RPBE": 0.98, "range": "1.43 eV, 271% of their mean size (0.15 eV without RPBE)", "signs": "differ, but only by RPBE's"}, "reaction_energy_eV": {"rev-vdW-DF2": -1.89, "r²SCAN+rVV10": -1.86, "optB88-vdW": -1.79, "RPBE": -1.03, "range": "0.86 eV, 52% of their mean size (0.10 eV without RPBE)", "signs": "agree"}, "rates": {"about": "By transition-state theory, at kT/h over the highest in free energy of the top and the two sides, with no tunnelling, diffusion or count of equivalent paths. Where two fragments meet, a constant is per site, and is to be multiplied by both coverages. The adsorbate's atoms vibrate harmonically on a rigid slab, with imaginary modes and those under 50 cm⁻¹ raised to that, which understates the entropy of what is loosely bound.", "°C": [200, 300, 400], "forward": {"rev-vdW-DF2_zero_point_change_to_the_top_eV": -0.02, "rev-vdW-DF2_prefactor_over_the_top_at_300_°C_per_s": "1.2e+12", "log10_rate_constant_per_s": {"rev-vdW-DF2": [9.2, 9.7, 10.1], "r²SCAN+rVV10": [8.0, 8.7, 9.2], "optB88-vdW": [8.3, 9.0, 9.5], "RPBE": [5.7, 6.9, 7.6], "range": [3.5, 2.8, 2.5], "range_without_RPBE": [1.2, 1.0, 0.9]}}, "backward": {"rev-vdW-DF2_zero_point_change_to_the_top_eV": -0.03, "rev-vdW-DF2_prefactor_over_the_top_at_300_°C_per_s": "2.2e+13", "log10_rate_constant_per_s": {"rev-vdW-DF2": [-9.5, -5.5, -2.7], "r²SCAN+rVV10": [-10.5, -6.3, -3.3], "optB88-vdW": [-9.4, -5.4, -2.6], "RPBE": [-3.8, -0.8, 1.3], "range": [6.7, 5.5, 4.6], "range_without_RPBE": [1.1, 0.9, 0.7]}}, "from_the_gas": {"about": "Of an ideal gas that is trapped at every collision, and then either leaves or takes this step, on 15 sites a nm².", "collisions_per_site_and_s_at_10_Pa": [4600.0, 4200.0, 3800.0], "log10_chance_per_collision": {"rev-vdW-DF2": [-2.5, -3.1, -3.4], "r²SCAN+rVV10": [-3.3, -3.7, -4.0], "optB88-vdW": [-1.8, -2.4, -2.9], "RPBE": [-17.0, -15.0, -13.5], "range": [15.2, 12.6, 10.6], "range_without_RPBE": [1.5, 1.3, 1.1]}}}, "in_rev-vdW-DF2": {"apart": {"SiBr3N(CH3)2*": "no bond to the slab", "Br*": "Br to 2 Mo", "SiBr2N(CH3)2*": "N to 1 Mo; Si to 2 Mo"}, "along_the_path": {"before": {"eV_against_the_top_on_the_structures_mesh": -0.21, "parting_Si10–Br12_Å": 2.33, "bonded": "Br to 1 Mo"}, "top": {"eV_against_the_top_on_the_structures_mesh": 0.0, "parting_Si10–Br12_Å": 2.39, "bonded": "Br to 1 Mo"}, "after": {"eV_against_the_top_on_the_structures_mesh": -1.75, "parting_Si10–Br12_Å": 4.07, "bonded": "N to 1 Si; Si to 1 Si; Br to 2 Mo"}}, "at_the_top": {"bonds_to_the_slab_Å": {"Br12–Mo(s)": [2.66]}, "own_bonds_Å": {"C1–N5": 1.47, "N5–C6": 1.47, "N5–Si10": 1.76, "Si10–Br11": 2.25, "Si10–Br12": 2.39, "Si10–Br13": 2.27}, "bader_charge_e": -0.15, "bader_charges_e": {"C1": 0.31, "N5": -1.42, "C6": 0.3, "Si10": 2.3, "Br11": -0.62, "Br12": -0.52, "Br13": -0.64}, "work_function_eV": {"clean": 4.92, "with_it": 4.51}, "d_band_centre_of_the_bonded_atoms_when_clean_eV": -0.32, "largest_move_of_a_slab_atom_Å": 0.14, "wavenumbers_cm-1": "70i 21 26 34 46 58 76 106 128 137 155 161 194 240 259 272 297 374 387 439 620 910 1028 1069 1115 1116 1224 1388 1411 1417 1430 1432 1449 2901 2916 2960 2971 3013 3025", "structure_Å": "C1 0.00 0.00 3.21; H2 -0.95 0.01 2.65; H3 0.48 0.98 3.11; H4 -0.21 -0.19 4.28; N5 0.85 -1.05 2.64; C6 0.18 -2.37 2.68; H7 -0.77 -2.29 2.12; H8 -0.04 -2.67 3.71; H9 0.80 -3.13 2.20; Si10 2.58 -0.99 3.00; Br11 3.54 -2.96 3.53; Br12 3.73 0.64 1.68; Br13 2.80 0.14 4.95; Mo(s) 3.19 0.12 -0.87"}}, "notes": ["SiBr3N(CH3)2* is taken as it lands from the gas, with no full bond from its Si to the slab. A form with one may be much lower, and may be the one in which it lands on another face.", "In RPBE the reactant lies above the free molecule at this structure, so that method's rates here mean little."], "run_times": ["a search for a fragment's poses with the learned potential PET-MAD (67 atoms): 1,002 s on 16 vCPUs (AMD EPYC).", "a search for a step's saddles with the learned potential PET-MAD (67 atoms): 2,011 s on 16 vCPUs (AMD EPYC).", "rev-vdW-DF2 search for a saddle and its ends in our DFT code, with the learned potential PET-MAD choosing the steps, 2 runs (67 atoms): 340 to 2,433 s each on 16 vCPUs (AMD EPYC, Intel Xeon).", "rev-vdW-DF2 relaxation of a slab in our DFT code (54 atoms): 20 s on 16 vCPUs (AMD EPYC).", "rev-vdW-DF2 single point on a slab in our DFT code, with a search for lower electronic states, 3 runs (54 to 67 atoms): 17 to 173 s each on 16 vCPUs (AMD EPYC, Intel Xeon).", "r²SCAN+rVV10 single point on a slab in our DFT code, with a search for lower electronic states, 2 runs (54 to 67 atoms): 51 to 75 s each on 16 vCPUs (AMD EPYC).", "optB88-vdW single point on a slab in our DFT code, with a search for lower electronic states, 2 runs (54 to 67 atoms): 41 to 51 s each on 16 vCPUs (Intel Xeon).", "RPBE single point on a slab in our DFT code, with a search for lower electronic states, 2 runs (54 to 67 atoms): 35 to 41 s each on 16 vCPUs (AMD EPYC, Intel Xeon).", "searches for saddles and their ends with a learned potential, and not DFT (67 atoms): 25 s on one shared H100.", "rev-vdW-DF2 force constants of an adsorbate by finite differences in our DFT code, 3 runs (67 atoms): 347 to 564 s each on 16 vCPUs (AMD EPYC, Intel Xeon)."]}